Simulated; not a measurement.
{"formula": "C8H10CoN4O6S2", "space_group": "P-1", "property": "dielectric response", "method": {"name": "r²SCAN+rVV10 finite displacements for the vibrations and the Born charges, by forces and Berry phases, and HSE06 perturbation theory for the electronic permittivity, at 0 K, in its magnetic order", "program": "dft", "known_error": "In our tests of this method on magnetic insulators in which HSE06 gave a value, most of them with a U, the electronic permittivity was typically 5% from the measured one (12 crystals, whose mean errors reached 10%), and the static one typically 7% (15, many measured at room temperature, whose mean errors reached 21%), but no tested crystal was molecular or hydrogen-bonded or was made of layers or chains."}, "notes": ["Perturbation theory here doesn't take r²SCAN with spin, so the electronic permittivity is HSE06's, on the same structure.", "Harmonic stretches of bonds to H lie several per cent above the real ones.", "Any group that turns in the real crystal, and would add to the static permittivity, is held here in one orientation.", "The indices and the reflectance, at normal incidence, hold well below the gap and above the vibrations, and the polarisability is by Clausius and Mossotti's relation. A single permittivity is a mean over directions, and the single index and the reflectance follow from the mean electronic permittivity. The principal indices are listed lowest first, and the birefringence is their spread.", "Tensors have x along a and y in the plane of a and b, and a Born tensor is that of the atom at its site's listed position, with a row for each direction of the field. An element's sites are numbered in the structure's order.", "The listed frequencies are harmonic, at Γ and transverse, with each degenerate set given once. Stability away from Γ wasn't calculated.", "The remaining notes are on the crystal's structure and ground state.", "Without a U, the gap in r²SCAN+rVV10 of a compound with moments on an open d shell can be several times too narrow.", "r²SCAN+rVV10 can choose the wrong magnetic order, or give one to a crystal that really has none."], "caution": "The crystal's structure or ground state is in some doubt; see the notes after the results.", "structure": {"cell": {"a": 6.889, "b": 6.9, "c": 7.219, "alpha": 91.38, "beta": 103.83, "gamma": 114.4}, "sites": [["Co", "1a", 0, 0, 0], ["C", "2i", 0.1071, 0.7993, 0.6533], ["C", "2i", 0.1831, 0.6519, 0.7285], ["C", "2i", 0.2617, 0.8003, 0.3849], ["C", "2i", 0.3112, 0.591, 0.6391], ["O", "2i", -0.0005, 0.8788, 0.7242], ["O", "2i", 0.2424, 0.2843, 0.9875], ["O", "2i", 0.4009, 0.4678, 0.702], ["N", "2i", 0.1486, 0.8643, 0.4808], ["N", "2i", 0.346, 0.6689, 0.4693], ["H", "2i", 0.089, 0.9688, 0.4151], ["H", "2i", 0.1531, 0.5937, 0.861], ["H", "2i", 0.2966, 0.3362, 0.8747], ["H", "2i", 0.362, 0.3648, 0.1031], ["H", "2i", 0.4388, 0.6198, 0.4032], ["S", "2i", 0.2997, 0.8821, 0.1728]], "relaxed_in": "r²SCAN+rVV10", "starting_structure": "a measured one from the Crystallography Open Database"}, "values": {"static_permittivity": 5.51, "electronic_permittivity": 3.26, "ionic_permittivity": 2.25, "refractive_index": 1.8, "principal_refractive_indices": [1.543, 1.877, 1.966], "birefringence": 0.424, "reflectance_below_the_gap": 0.082, "electronic_polarisability_Å3_per_formula_unit": 30.8, "static_permittivity_tensor": [[5.74, -1.55, 0.36], [-1.55, 5.18, -1.59], [0.36, -1.59, 5.59]], "electronic_permittivity_tensor": [[3.3, -0.42, -0.2], [-0.42, 2.96, -0.56], [-0.2, -0.56, 3.51]], "born_charges_e": [{"site": "Co", "mean": 2.32, "tensor": [[2.32, -0.01, -0.37], [-0.32, 2.24, -0.1], [0.35, -0.24, 2.41]]}, {"site": "C1", "mean": 1.98, "tensor": [[2.79, -1.25, -0.61], [-1.02, 1.44, -0.33], [-1.17, -0.19, 1.7]]}, {"site": "C2", "mean": -1.1, "tensor": [[-1.72, 0.82, 0.02], [0.75, -1.05, -0.08], [0.17, -0.05, -0.52]]}, {"site": "C3", "mean": 1.59, "tensor": [[0.97, -0.29, -0.32], [-0.11, 1.17, -1.2], [-0.71, -1.24, 2.62]]}, {"site": "C4", "mean": 1.95, "tensor": [[2.47, -1.16, 0.02], [-1.33, 1.74, -0.73], [0.07, -1.0, 1.64]]}, {"site": "O1", "mean": -1.79, "tensor": [[-2.68, 1.12, 0.66], [1.05, -1.2, -0.05], [0.97, -0.22, -1.49]]}, {"site": "O2", "mean": -1.27, "tensor": [[-0.97, -0.24, -0.13], [-0.21, -1.4, 0.46], [-0.1, 0.2, -1.43]]}, {"site": "O3", "mean": -1.9, "tensor": [[-2.4, 1.06, -0.47], [1.06, -1.88, 0.64], [-0.37, 0.61, -1.42]]}, {"site": "N1", "mean": -1.37, "tensor": [[-1.38, 0.42, 0.46], [0.09, -0.83, 0.61], [1.08, 0.45, -1.89]]}, {"site": "N2", "mean": -1.39, "tensor": [[-1.12, 0.4, 0.05], [0.6, -1.26, 0.8], [-0.13, 1.18, -1.79]]}, {"site": "H1", "mean": 0.71, "tensor": [[0.86, -0.74, 0.58], [-0.49, 0.89, -0.39], [0.21, -0.23, 0.38]]}, {"site": "H2", "mean": 0.21, "tensor": [[0.12, 0.01, -0.01], [0.04, 0.23, 0.07], [0.01, 0.11, 0.27]]}, {"site": "H3", "mean": 0.76, "tensor": [[0.38, -0.03, -0.1], [0.27, 0.86, -0.8], [-0.29, -0.51, 1.04]]}, {"site": "H4", "mean": 0.64, "tensor": [[0.63, 0.22, 0.49], [-0.06, 0.38, 0.09], [0.3, 0.25, 0.91]]}, {"site": "H5", "mean": 0.72, "tensor": [[1.4, -0.36, -0.42], [-0.56, 0.48, 0.31], [-0.19, 0.09, 0.28]]}, {"site": "S", "mean": -0.9, "tensor": [[-0.51, 0.03, -0.04], [0.06, -0.68, 0.65], [-0.02, 0.66, -1.52]]}], "infrared_active_frequencies_cm-1": [100, 112, 126, 135, 145, 160, 189, 204, 243, 255, 274, 321, 425, 460, 503, 548, 608, 626, 627, 645, 728, 737, 790, 820, 825, 911, 951, 964, 1016, 1027, 1215, 1266, 1310, 1414, 1439, 1506, 1578, 1615, 1637, 1647, 3002, 3136, 3227, 3235, 3493], "permittivity_that_each_adds": [0.4, 0.22, 0.16, 0.08, 0.1, 0.07, 0.09, 0.09, 0.02, 0.02, 0.05, 0.04, 0.04, 0.01, 0.08, 0.09, 0.06, 0.02, 0.0, 0.0, 0.0, 0.0, 0.05, 0.05, 0.02, 0.02, 0.01, 0.01, 0.0, 0.01, 0.07, 0.01, 0.05, 0.03, 0.02, 0.0, 0.02, 0.1, 0.01, 0.05, 0.04, 0.03, 0.01, 0.02, 0.02], "other_optical_frequencies_cm-1": [96, 120, 130, 143, 151, 162, 175, 204, 228, 244, 262, 310, 399, 438, 474, 519, 588, 620, 630, 640, 705, 731, 741, 791, 825, 878, 917, 966, 1016, 1035, 1225, 1266, 1310, 1388, 1446, 1509, 1582, 1635, 1672, 1705, 2966, 3126, 3217, 3230, 3478], "highest_polar_longitudinal_frequency_cm-1": 3522}, "ground_state": {"method": "r²SCAN+rVV10", "program": "dft", "energy_above_hull_meV_per_atom": 133, "magnetic_order": "ferromagnetic", "kind_of_order_is_decided_in_this_method": false}, "notes_on_the_results": {"notes": ["Of the 2.25 that the ions add to the mean permittivity, 0.40 comes from the vibration at 100 cm⁻¹ (kinetic energy 43% O, 29% Co and 12% S) and 0.22 from that at 112 cm⁻¹ (61% Co and 17% O). The polar vibrations' mean frequency, weighted by what each adds and taken over inverse squares, is 161 cm⁻¹.", "The lowest optical vibration's kinetic energy is 71% O and 14% S, and the highest one's 93% H.", "The structure's symmetry forbids piezoelectricity.", "For comparison, the crystal was relaxed again and calculated wholly in PBEsol, with a U of 3.32 eV on Co, without dispersion forces. Its volume there is 2.7% larger. Its gap on the k-mesh is then 2.23 eV. That gives a mean electronic permittivity of 3.52 and a static one of 5.71, with the lowest vibration at 86 cm⁻¹. That relaxation, and any run in PBEsol with phonons or Berry phases, count in this record's times, but not in its values.", "The remaining notes are on the crystal's structure and ground state.", "The magnetic order is undecided, since the lowest states are too close to rank with confidence.", "The gap depends on the order: in r²SCAN+rVV10 and on the same k-points, another state, with opposed spins and no net moment, has a gap that is 0.06 eV wider."]}, "run_times": {"this_property": ["r²SCAN+rVV10 finite-difference Γ-point phonons with their ground state (31 atoms, 60 k-points, spin-polarised): 18 min on 16 vCPUs (AMD EPYC).", "r²SCAN+rVV10 single point with Berry-phase polarisation, 94 runs (31 atoms, 100 k-points, spin-polarised): 23 s to 1.8 min each on 16 vCPUs, summing to 70 min.", "HSE06 single point (31 atoms, 18 k-points, spin-polarised): 52 s on 16 vCPUs (Intel Xeon).", "HSE06 DFPT permittivity and Born charges with their ground state (31 atoms, 18 k-points, further k-points of its own for the field's response, spin-polarised): 5.0 min on 32 vCPUs (Intel Xeon).", "PBEsol+U single point, 2 runs (31 atoms, 36 k-points, spin-polarised): 11 s each on 16 vCPUs (AMD EPYC).", "PBEsol+U search for the lowest filling of the orbitals (31 atoms, 12 k-points, spin-polarised, light settings): 15 s on 4 vCPUs (AMD EPYC).", "PBEsol+U relaxation, 2 runs (31 atoms, spin-polarised): 23 s (36 k-points, 12 steps) and 33 s (150 k-points, 2 steps) on 16 vCPUs (AMD EPYC).", "PBEsol+U single point with band energies, 3 runs (31 atoms, 150 k-points, spin-polarised): from 21 s (bands at 15 k-points) to 30 s (bands at 46 k-points) on 16 vCPUs (AMD EPYC), summing to 80 s.", "PBEsol+U DFPT Γ-point phonons, permittivity and Born charges with their ground state (31 atoms, 60 k-points, 6×6×6 k-mesh for the field's response in a reduced basis, spin-polarised): 35 min on 16 vCPUs (AMD EPYC).", "Together these used 36 vCPU-hours."]}}